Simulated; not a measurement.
{"formula": "CaMgTe2", "space_group": "Pmmn", "property": "orbital make-up of the electronic states", "method": {"name": "r²SCAN+rVV10, with Löwdin's projections of the states", "program": "our DFT code", "known_error": "In our tests on 61 crystals, our DFT code and VASP agreed within 0.05 eV on a centre and 1 point on a share nine times in ten, but another choice of orbitals often changes a share by 10 to 60% of itself, and typically moves a centre by 0.1 eV, or by 0.3 for an early metal's d and 0.7 for a metal's p."}, "notes": ["Our DFT code projects the states on free atoms' orbitals, made orthogonal by Löwdin's method, and our own script averages over energy, so counts and shares are approximate.", "A shell's centre is the mean energy of the middle 80% of its filled states, over all its element's atoms, and its marks are the means around their 10% and 90% points. Its count includes its share of the bonds, so a formally empty shell has one too.", "Energies are from the valence-band top, and states are counted down to −17 eV. A shell may have gaps between its marks, so its centre is a mean and needn't be a level. Weight in a distant band can pull a mark far out, and the centre too.", "The shares of the highest filled and the lowest empty state are means over any states that are degenerate with them. Those within 0.3 eV can differ, since a flatter band nearby can outweigh that state.", "The empty d shell of Ca is projected on for the shares, and not for the counts.", "The d shell of Ca is wide enough to take in part of the neighbours' states, so its weight in the filled states can be too high.", "These states are calculated without spin–orbit coupling, which would split Te 5p.", "The remaining notes are on the crystal's structure and ground state.", "The gap in r²SCAN+rVV10 is typically 20 to 30% too narrow, by our tests.", "With spin–orbit coupling a gap in r²SCAN+rVV10 is usually too narrow, so it needn't be nearer the real one than the gap without."], "caution": "Some of these results are doubtful; see the notes after them.", "values": {"filled_shells": {"Te 5s": {"electrons_per_atom": 1.9, "centre_eV": -10.39, "lower_mark_eV": -10.9, "upper_mark_eV": -9.6}, "Te 5p": {"electrons_per_atom": 5.4, "centre_eV": -1.94, "lower_mark_eV": -3.6, "upper_mark_eV": -0.7}}, "shares_within_0.3_eV_of_the_valence_band_top_percent": {"Te 5p": 95, "Ca 3d": 3, "the rest": 2}, "shares_within_0.3_eV_of_the_conduction_band_bottom_percent": {"Ca 3d": 41, "Te 5p": 5, "Te 5s": 1, "the rest": 53}, "shares_of_the_highest_filled_state_percent": {"Te 5p": 98, "the rest": 2}, "shares_of_the_lowest_empty_state_percent": {"Ca 3d": 6, "Te 5p": 4, "Te 5s": 2, "the rest": 87}}, "structure": {"origin_choice": 2, "cell": {"a": 4.315, "b": 6.201, "c": 8.675}, "sites": [["Ca", "2a", 0.25, 0.25, 0.1286], ["Mg", "2a", 0.25, 0.25, 0.6213], ["Te", "2b", 0.25, 0.75, 0.1397], ["Te", "2b", 0.25, 0.75, 0.6089]], "relaxed_in": "r²SCAN+rVV10", "starting_structure": "a calculated one from the Alexandria database"}, "ground_state": {"method": "r²SCAN+rVV10", "program": "our DFT code", "energy_above_hull_meV_per_atom": 38, "magnetic_order": "none"}, "notes_on_the_results": {"notes": ["The rest of the states lies in shells that aren't named, such as most elements' outer s, or in no orbital, as between the atoms. At the conduction-band bottom it is so large that the named shells are a poor description. Most metals' empty p shells aren't projected on, so their neighbours' counts and shares take in part of that weight."]}, "run_times": {"this_property": ["Our DFT code, r²SCAN+rVV10 single point with density of states, 2 runs (8 atoms, 72 k-points, 819-point k-mesh for the density of states): 14 to 19 s each on 16 vCPUs (AMD EPYC).", "Of these, the runs added for the analysis of the shells (methods run: r²SCAN+rVV10) used 3.7 vCPU-minutes.", "Of these, the runs added for the analysis of the band edges (methods run: r²SCAN+rVV10) used 5.1 vCPU-minutes.", "A calculation may also rest on runs that weren't added for it."]}}